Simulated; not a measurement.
{"formula": "La2Fe2I", "space_group": "P6_3/mmc", "property": "a calculation that gave no result", "of": {"calculation": "magnetocrystalline anisotropy", "settings": {"functional": "r2SCAN", "self-consistent": false}}, "method": {"name": "magnetocrystalline anisotropy, for the crystal as relaxed in r²SCAN+rVV10", "program": "dft"}, "notes": ["The remaining notes are on the crystal's structure and ground state.", "A non-collinear magnetic order, of which none was calculated, may be lower.", "r²SCAN+rVV10 can give a metal moments that are too large, or that the real one lacks, and can choose the wrong order.", "r²SCAN puts the magnetic metals Cr, Fe and Co too low in energy beside many of their compounds, so this crystal's energy above the hull may be too high."], "caution": "The crystal's structure or ground state is in some doubt; see the notes after the results.", "structure": {"cell": {"a": 4.14, "c": 17.938}, "sites": [["La", "4e", 0, 0, 0.107], ["Fe", "4f", "1/3", "2/3", 0.5027], ["I", "2c", "1/3", "2/3", 0.25]], "relaxed_in": "r²SCAN+rVV10", "starting_structure": "a measured one from the Crystallography Open Database"}, "ground_state": {"method": "r²SCAN+rVV10", "program": "dft", "energy_above_hull_meV_per_atom": 71, "magnetic_order": "antiferromagnetic"}, "notes_on_the_results": {"notes": ["The anisotropy is not settled, since the spins' response to spin–orbit coupling comes out unstable. An unstable response may be the method's fault, or the calculated collinear order may be no minimum.", "The remaining notes are on the crystal's structure and ground state.", "In its magnetic order, a distortion strains the crystal by up to 0.8% and shifts atoms by up to 0.01 Å, which is averaged out in the structure that is given."]}, "run_times": {"this_calculation": ["r²SCAN single point with force-theorem magnetic anisotropy, stopped by an error, 3 runs (20 atoms, 108 k-points, spin-polarised): 2.9 to 5.7 min each on 16 vCPUs (AMD EPYC), summing to 13 min."]}}